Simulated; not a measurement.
{"formula": "C24H20N2O12", "space_group": "P-1", "property": "Bader charges", "method": {"name": "r²SCAN+rVV10, with Bader's analysis of the density", "program": "our DFT code", "known_error": "In our tests on over 100 crystals, our DFT code's and VASP's mean charges of an element differed by 0.01 e in the median, and by about 0.3 e at most, in perchlorates, where our DFT code's match a calculation with all the electrons."}, "notes": ["Sites are numbered by element in the order of the structure's list, and are given only where an element's atoms differ by 0.05 e or more.", "A Bader charge is not an oxidation state: in a salt it's usually smaller, and in an alloy it also counts how the atoms share the space.", "Our own script averages the atoms' charges, and gives any maximum of the density on a bond between two like atoms of a non-metal or metalloid to those atoms.", "The remaining notes are on the crystal's structure and ground state.", "In a crystal of molecules, the gap in r²SCAN+rVV10 was typically 35 to 45% narrower than by G₀W₀ in our tests."], "structure": {"cell": {"a": 6.342, "b": 9.462, "c": 9.739, "alpha": 66.36, "beta": 89.66, "gamma": 83.45}, "sites": [["C", "2i", 0.0101, 0.1438, 0.005], ["C", "2i", 0.0121, 0.3006, 0.0035], ["C", "2i", 0.1225, 0.9578, 0.8986], ["C", "2i", 0.1306, 0.101, 0.9048], ["C", "2i", 0.2152, 0.6691, 0.4873], ["C", "2i", 0.2378, 0.5306, 0.4678], ["C", "2i", 0.2568, 0.9204, 0.7866], ["C", "2i", 0.2803, 0.8004, 0.3753], ["C", "2i", 0.3195, 0.5245, 0.3368], ["C", "2i", 0.3469, 0.3741, 0.3202], ["C", "2i", 0.3645, 0.796, 0.2451], ["C", "2i", 0.3834, 0.6581, 0.2254], ["H", "2i", 0.0985, 0.0035, 0.3569], ["H", "2i", 0.1323, 0.491, 0.917], ["H", "2i", 0.1495, 0.6752, 0.5881], ["H", "2i", 0.1941, 0.4253, 0.5548], ["H", "2i", 0.2291, 0.1824, 0.8295], ["H", "2i", 0.2684, 0.9339, 0.5028], ["H", "2i", 0.3621, 0.0198, 0.3281], ["H", "2i", 0.4112, 0.901, 0.1591], ["H", "2i", 0.4483, 0.6541, 0.1239], ["H", "2i", 0.4601, 0.2816, 0.1894], ["O", "2i", 0.1057, 0.6553, 0.9167], ["O", "2i", 0.1436, 0.3854, 0.9114], ["O", "2i", 0.1658, 0.9377, 0.666], ["O", "2i", 0.3062, 0.2513, 0.4169], ["O", "2i", 0.453, 0.8832, 0.8196], ["O", "2i", 0.4237, 0.3874, 0.189], ["N", "2i", 0.255, 0.9475, 0.3912]], "relaxed_in": "r²SCAN+rVV10", "starting_structure": "a measured one from the Crystallography Open Database"}, "values": {"mean_charges_e": {"C": 0.44, "H": 0.34, "O": -1.24, "N": -1.22}, "charges_of_unlike_sites_e": {"C1": 0.0, "C2": 1.68, "C3": -0.03, "C4": 0.0, "C5": 0.0, "C6": -0.01, "C7": 1.79, "C8": 0.27, "C9": -0.02, "C10": 1.66, "C11": -0.01, "C12": -0.02, "H1": 0.53, "H2": 0.67, "H3": 0.09, "H4": 0.09, "H5": 0.1, "H6": 0.53, "H7": 0.51, "H8": 0.09, "H9": 0.12, "H10": 0.65, "O1": -1.23, "O2": -1.23, "O3": -1.26, "O4": -1.25, "O5": -1.28, "O6": -1.22}, "mean_basin_volumes_Å3": {"C": 8.8, "H": 4.1, "O": 17.5, "N": 13.4}}, "ground_state": {"method": "r²SCAN+rVV10", "program": "our DFT code", "energy_above_hull_meV_per_atom": 168, "magnetic_order": "none"}, "notes_on_the_results": {"notes": ["The remaining notes are on the crystal's structure and ground state.", "Its volume ends 6% smaller than in the measured structure from which it began. The calculation leaves out thermal and zero-point expansion."]}, "run_times": {"this_property": ["Our DFT code, r²SCAN+rVV10 single point with Bader charges (58 atoms, 80 k-points): 22 s on 16 vCPUs (AMD EPYC)."]}}